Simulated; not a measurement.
{"formula": "Sr5MgGa4", "space_group": "P4/mmm", "property": "optical response and colour of a metal", "method": {"name": "r²SCAN", "program": "dft", "known_error": "In our tests on 21 metals, its reflectance near 633 nm missed the measured one by 4 percentage points in the median, but by 19 to 28 in copper, TiN and AuAl₂, and in an earlier test by 38 in VN."}, "notes": ["The spectrum is that of independent particles, without local fields or spin–orbit coupling. The free electrons' damping isn't calculated, but taken as 0.1 eV. The transitions between bands are smeared by 0.1 eV, and their lifetimes, which would smooth peaks and dips, are left out.", "A reflectance is a flat surface's at normal incidence, and the colour is that of its mirror reflection in daylight. They and ε are means over polarisations. The film is free-standing and has that mean ε, and the sunlight is AM1.5G. The sphere is far smaller than the wavelength, and a value for a range is a mean over photon energy.", "The lowest plasmon is taken as the first energy at which ε₁ rises through zero with an ε₂ under 2, or under 5 if that zero is sharp. The strongest peak of energy loss can lie far higher. Over 8 eV ε₁ often grazes zero, so the plasmon can be many eV wide, and another zero could have counted. Its energy hasn't been tested against measurement."], "structure": {"cell": {"a": 3.893, "c": 20.183}, "sites": [["Sr", "1a", 0, 0, 0], ["Sr", "2g", 0, 0, 0.1914], ["Sr", "2g", 0, 0, 0.3807], ["Mg", "1d", 0.5, 0.5, 0.5], ["Ga", "2h", 0.5, 0.5, 0.0959], ["Ga", "2h", 0.5, 0.5, 0.2886]], "relaxed_in": "r²SCAN", "starting_structure": "a calculated one from the Alexandria database"}, "values": {"unscreened_plasma_energy_of_free_electrons_eV": 4.58, "least_unscreened_plasma_energy_over_polarisations_eV": 3.82, "polarisation_of_plasmon_and_onset": "across c", "lowest_plasmon_eV": 10.42, "interband_onset_eV": null, "reflectance_percent": {"450 nm": 59, "550 nm": 63, "633 nm": 64, "650 nm": 64}, "permittivity_at_633_nm": {"ε1": -8.1, "ε2": 11}, "interband_ε2": {"0.5 eV": 47, "0.75 eV": 41, "1 eV": 23, "1.25 eV": 18, "1.5 eV": 17, "2 eV": 11, "3 eV": 5.1, "5 eV": 3.8}, "plasmonic_quality_−ε1/ε2_at_633_nm": 0.75, "colour_CIELAB": {"L*": 83, "a*": -1, "b*": 3, "C*": 3}, "sunlight_absorbed_by_an_opaque_piece_percent": 32, "daylight_through_a_10_nm_film_percent": 38, "width_of_hyperbolic_range_eV": 0.0, "absorption_of_a_small_sphere_in_water_um2_per_um3": {"400 to 700 nm": 32, "700 to 1350 nm": 5.9}, "mean_interband_ε2_from_800_to_2500_nm": 28}, "ground_state": {"method": "r²SCAN", "program": "dft", "energy_above_hull_meV_per_atom": 103, "magnetic_order": "none"}, "notes_on_the_results": {"notes": ["The free electrons' plasma energy is 4.58 eV (4.9 across c and 3.8 along c). The plasmon is given for light polarised across c, where the crystal conducts best. With the transitions between bands, the lowest plasmon lies at 10.42 eV, where that polarisation's ε₁ rises through zero and ε₂, with the free electrons' part, is 0.32.", "Up to 8 eV, the mean ε₂ of the transitions between bands has a local peak of 4.0 at 4.8 eV. For light polarised across c, the ε₂ of the transitions between bands is already over 1 at 0.3 eV, the lowest energy that is looked at, so no onset is given. A clear window, in which it stays under 1 just above the plasmon, is looked for only where the plasmon lies under 5 eV.", "At 633 nm, depending on the polarisation, it reflects 67% across c and 57% along c, a contrast of 9 points by the unrounded values.", "Between 0.5 and 5 eV, a small sphere of it in water absorbs with its most prominent peak at 3.64 eV, where its cross-section for each volume is 106 μm² per μm³ and ε is −3.0 + 3.2i for the polarisation that absorbs most. The sphere's plasmon needs ε₁ near −3.5 and a small ε₂."]}, "run_times": {"this_property": ["r²SCAN single point with independent-particle optics (10 atoms, 256 k-points, 128-point k-mesh for the optics, 168 bands, k·p interpolation between the k-points): 3.7 min on 4 vCPUs (Intel Xeon)."]}}